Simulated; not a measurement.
{"formula": "AgC12N2H8Cl", "space_group": "C2", "property": "electric field gradients and quadrupole couplings", "method": {"name": "r²SCAN+rVV10", "program": "dft", "known_error": "In our tests on 74 crystals, 83 quadrupole couplings of various elements lay typically 10% from the measured ones, and within 25% four times in five, though small ones can be far off."}, "notes": ["The gradients are for atoms at rest. Vzz is the tensor's principal value of largest size. A coupling is the size of eQVzz/h, for the isotope's tabulated quadrupole moment Q (Stone, IAEA, INDC(NDS)-0833, 2021). A site's number counts its element's sites in the structure's order.", "Our tests had no ²H, and no ¹⁴N in a molecule. Where water or a CH₃, NH₃ or NH₄ group turns, a measured coupling is an average, and can be far smaller.", "The remaining notes are on the crystal's structure and ground state.", "r²SCAN+rVV10 puts Cu's and Ag's filled d levels too high, so such a compound's gap is typically 0.6 to 1.1 eV too narrow, and can close."], "caution": "Some of these results are doubtful; see the notes after them.", "values": {"sites": {"Ag": {"Vzz_1e21_V_per_m2": 15.4, "asymmetry": 0.03}, "C1": {"Vzz_1e21_V_per_m2": 3.09, "asymmetry": 0.37}, "C2": {"Vzz_1e21_V_per_m2": 2.21, "asymmetry": 0.82}, "C3": {"Vzz_1e21_V_per_m2": 2.87, "asymmetry": 0.09}, "C4": {"Vzz_1e21_V_per_m2": 3.04, "asymmetry": 0.59}, "C5": {"Vzz_1e21_V_per_m2": 3.53, "asymmetry": 0.22}, "C6": {"Vzz_1e21_V_per_m2": 3.23, "asymmetry": 0.11}, "N": {"Vzz_1e21_V_per_m2": -8.27, "asymmetry": 0.22, "isotope": "14N", "quadrupole_coupling_size_MHz": 4.09, "highest_NQR_line_MHz": 3.29}, "H1": {"Vzz_1e21_V_per_m2": 2.77, "asymmetry": 0.07, "isotope": "2H", "quadrupole_coupling_size_MHz": 0.192, "highest_NQR_line_MHz": 0.147}, "H2": {"Vzz_1e21_V_per_m2": 2.8, "asymmetry": 0.07, "isotope": "2H", "quadrupole_coupling_size_MHz": 0.193, "highest_NQR_line_MHz": 0.148}, "H3": {"Vzz_1e21_V_per_m2": 2.72, "asymmetry": 0.06, "isotope": "2H", "quadrupole_coupling_size_MHz": 0.188, "highest_NQR_line_MHz": 0.144}, "H4": {"Vzz_1e21_V_per_m2": 2.85, "asymmetry": 0.05, "isotope": "2H", "quadrupole_coupling_size_MHz": 0.197, "highest_NQR_line_MHz": 0.15}, "Cl": {"Vzz_1e21_V_per_m2": 8.11, "asymmetry": 0.46, "Vzz_axis": "along c", "isotope": "35Cl", "quadrupole_coupling_size_MHz": 16.0, "highest_NQR_line_MHz": 8.29}}}, "structure": {"cell": {"a": 12.136, "b": 10.078, "c": 4.309, "beta": 108.64}, "sites": [["Ag", "2a", 0, 0.0021, 0], ["C", "4c", 0.0444, 0.4481, 0.9359], ["C", "4c", 0.0478, 0.6923, 0.9346], ["C", "4c", 0.093, 0.5696, 0.8697], ["C", "4c", 0.1775, 0.8098, 0.7527], ["C", "4c", 0.1861, 0.5736, 0.7424], ["C", "4c", 0.2284, 0.6941, 0.6807], ["N", "4c", 0.0918, 0.8095, 0.8802], ["H", "4c", 0.0784, 0.355, 0.8783], ["H", "4c", 0.2078, 0.9071, 0.7074], ["H", "4c", 0.1999, 0.1998, 0.4181], ["H", "4c", 0.2235, 0.4812, 0.6939], ["Cl", "2b", 0, 0.1342, 0.5]], "relaxed_in": "r²SCAN+rVV10", "starting_structure": "a measured one from the Crystallography Open Database"}, "ground_state": {"method": "r²SCAN+rVV10", "program": "dft", "energy_above_hull_meV_per_atom": 221, "magnetic_order": "none"}, "notes_on_the_results": {"notes": ["By Löwdin's projections, Cl's p orbital along the axis of Vzz holds 1.81 electrons, and the two across it 1.92 each on average. These counts move charge from anions to cations, so they compare only between sites with like neighbours, and to about 0.03 electron. In our tests an imbalance of under 0.2 electron followed the gradient poorly.", "Where the asymmetry is near 1, Vzz's sign and axis say little.", "The remaining notes are on the crystal's structure and ground state.", "Its volume ends 6% smaller than in the measured structure from which it began. The calculation leaves out thermal and zero-point expansion."]}, "run_times": {"this_property": ["r²SCAN+rVV10 single point with electric field gradients (24 atoms, 160 k-points): 13 s on 16 vCPUs (AMD EPYC).", "r²SCAN+rVV10 single point (24 atoms, 160 k-points): 15 s on 16 vCPUs (AMD EPYC).", "Together these used 7.5 vCPU-minutes."]}}